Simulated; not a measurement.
{"formula": "Y2WO6", "space_group": "P2/c", "property": "Seebeck coefficient against doping and temperature", "of": {"carriers": "electrons"}, "method": {"name": "Boltzmann equation at a constant relaxation time, on r²SCAN's bands with spin–orbit coupling", "program": "The DFT code and BoltzTraP2 26.3.1", "known_error": "In our only tests with gaps over 1 eV in r²SCAN, on three oxides and TiCoSb, whose gaps reach 2.2 eV, it fell short of all 14 measured coefficients, typically by a third. Our checks add no k-points between the lines that a note describes, so a value can occasionally be off by several times what they show, above all where many bands cross near an edge, as in a supercell."}, "notes": ["Each mass is that of one parabolic band with as many electrons and the same conductivity or Seebeck coefficient.", "The values without an axis are for grains of all orientations side by side. In so low a symmetry the axes are the conductivity's principal ones, which are found anew at each doping and temperature.", "While one sign of carrier conducts, the coefficient depends on how the relaxation time changes with energy, and not on its length. The second set of values has scattering in proportion to the density of states, which in doped crystals missed measurements by more, nearly always falling short, and sometimes had the wrong sign.", "Doping only moves the Fermi level in the static crystal's bands, which is crude at 10²¹ per cm³. Phonon drag and polarons are left out, and whether the crystal can be so doped or so heated isn't calculated.", "The remaining notes are on the crystal's structure and ground state.", "In a wide-gap oxide of Ti, V, Nb, Ta, Mo or W, the gap in r²SCAN is typically 0 to 15% below the measured edge of absorption, by our tests."], "caution": "Some of these results are doubtful; see the notes after them.", "structure": {"cell": {"a": 7.621, "b": 5.339, "c": 11.363, "beta": 104.45}, "sites": [["Y", "2e", 0, 0.182, 0.25], ["Y", "2f", 0.5, 0.2374, 0.25], ["Y", "4g", 0.2985, 0.3113, 0.9222], ["W", "4g", 0.221, 0.2469, 0.613], ["O", "4g", 0.0094, 0.1418, 0.8883], ["O", "4g", 0.1346, 0.3482, 0.4525], ["O", "4g", 0.2103, 0.4872, 0.2281], ["O", "4g", 0.2849, 0.037, 0.7712], ["O", "4g", 0.3516, 0.0208, 0.0702], ["O", "4g", 0.437, 0.4627, 0.6036]], "relaxed_in": "r²SCAN", "starting_structure": "a calculated one from the Materials Project"}, "values": {"net_doping_per_cm3": [1e+18, 1e+19, 1e+20, 1e+21], "seebeck_coefficient_microvolt_per_K": {"300 K": [-766, -568, -370, -173], "600 K": [-811, -612, -414, -214], "900 K": [-831, -632, -434, -233]}, "seebeck_coefficient_with_scattering_by_density_of_states_microvolt_per_K": {"300 K": [-745, -547, -350, -162], "600 K": [-806, -608, -409, -211], "900 K": [-832, -634, -436, -236]}, "seebeck_coefficient_by_axis_microvolt_per_K": {"best conducting": {"300 K": [-778, -579, -381, -185], "600 K": [-822, -623, -425, -225], "900 K": [-838, -640, -441, -240]}, "second": {"300 K": [-750, -551, -353, -156], "600 K": [-786, -587, -389, -186], "900 K": [null, null, null, -247]}, "third": {"300 K": [-769, -571, -372, -174], "600 K": [-820, -621, -422, -224], "900 K": [null, null, null, -204]}}, "conductivity_over_relaxation_time_1e18_per_ohm_m_s": {"300 K": [0.0033, 0.033, 0.33, 3.0], "600 K": [0.0023, 0.023, 0.23, 2.1], "900 K": [0.0017, 0.017, 0.17, 1.6]}, "conductivity_over_relaxation_time_by_axis_1e18_per_ohm_m_s": {"best conducting": {"300 K": [0.0043, 0.043, 0.43, 4.0], "600 K": [0.0033, 0.033, 0.33, 3.1], "900 K": [0.0026, 0.026, 0.26, 2.4]}, "second": {"300 K": [0.0034, 0.034, 0.33, 2.9], "600 K": [0.002, 0.02, 0.2, 1.8], "900 K": [0.0013, 0.013, 0.13, 1.2]}, "third": {"300 K": [0.0023, 0.023, 0.23, 2.1], "600 K": [0.0016, 0.016, 0.16, 1.5], "900 K": [0.0013, 0.013, 0.13, 1.2]}}, "fermi_level_above_the_conduction_band_bottom_eV": {"300 K": [-0.18, -0.12, -0.06, 0.01], "600 K": [-0.41, -0.29, -0.17, -0.04], "900 K": [-0.64, -0.47, -0.29, -0.1]}, "conductivity_mass_in_electron_masses": {"300 K": [8.5, 8.5, 8.6, 9.4], "600 K": [12, 12, 12, 13], "900 K": [16, 16, 16, 17]}, "seebeck_mass_in_electron_masses": {"300 K": [8.3, 8.3, 8.2, 7.6], "600 K": [5.8, 5.8, 5.8, 5.4], "900 K": [4.5, 4.5, 4.5, 4.2]}, "highest_power_factor_over_relaxation_time_1e10_W_per_m_K2_s": {"300 K": 9.0, "600 K": 9.8, "900 K": 8.8}, "doping_at_that_power_factor_per_cm3": {"300 K": 9e+20, "600 K": 1e+21, "900 K": 1e+21}, "seebeck_coefficient_at_that_power_factor_microvolt_per_K": {"300 K": -186, "600 K": -214, "900 K": -233}, "gap_of_these_bands_eV": 3.71}, "ground_state": {"method": "r²SCAN", "program": "dft", "energy_above_hull_meV_per_atom": 0, "magnetic_order": "none"}, "notes_on_the_results": {"notes": ["The electrons are so heavy that they may hop rather than move in bands, which the calculation assumes.", "The bands have a gap of 3.71 eV, against a gap of 3.76 eV without spin–orbit coupling.", "Within 0.3 eV of their bottom, the conduction bands have minima at the zone-boundary point k = (0.5, 0, 0) (one valley), at Γ (one valley, 0.01 eV higher), at the zone-boundary point k = (0.5, 0, −0.5) (one valley, 0.01 eV higher), at Γ (one valley, 0.02 eV higher) and further off at other points. Here k is in the reciprocal axes of the conventional cell. Valleys with a barrier of under 15 meV between them count as one. Where two bands cross, the interpolation can make the crossing look like a valley.", "The sums count the calculated bands' states within 1.2 eV of the band edges, with BoltzTraP2's limit on the Fermi function's argument (fd._FD_XMAX) set to 60. For the second set, our script finds the mean squared velocity at each energy in bins of 0.005 meV, on up to eight randomly shifted k-meshes.", "BoltzTraP2 interpolated the bands from 253 k-points that symmetry leaves distinct, and misses further points near the edges by about 1 meV. The crystal's lattice planes lie up to 11.0 Å apart, so each k-point near a band edge was put on a line of 12 across the zone, at right angles to those planes. As a check, the sums were repeated with lines of half as many, and with a Fourier series that is smoother from one line to the next, each time with other random shifts. That changes the given tables of Seebeck coefficients and conductivities by 4% or less, with a coefficient's size taken as at least 86 μV/K and at most 500. Any that it changes by over 5%, or doesn't give, is null, as is an axis's coefficient wherever its conductivity is. So is any mass or power factor that rests on one, or itself changes by over 10%, or whose best doping isn't settled.", "The highest power factor is sought among the dopings of 10¹⁷ to 10²¹ per cm³ that give the coefficient the carriers' own sign, and leave the Fermi level within 0.5 eV of the gap. At 600 and 900 K it is still rising at one of those limits."]}, "run_times": {"this_property": ["r²SCAN+SOC single point with band energies, 4 runs (36 atoms, 18 k-points): from 50 s (bands at 33 k-points) to 3.6 min (bands at 92 k-points) on 16 vCPUs, summing to 9.3 min.", "BoltzTraP2, band interpolation and Boltzmann transport, 3 runs (36 atoms, 36 bands): from 42 s to 75 s (both of those: 253 irreducible k-points) on 4 vCPUs (AMD EPYC), summing to 2.7 min.", "BoltzTraP2, band interpolation and search for valleys (36 atoms, 36 bands, 74 irreducible k-points): 2 s on 4 vCPUs (Intel Xeon).", "Together these used 2.7 vCPU-hours."]}}